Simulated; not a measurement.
{"step": "CH3NC* → CH3* + CN*", "face": "β-Mo₂N(001)", "about": "Part of a network of reactions for the thermal atomic layer deposition of Mo2N on itself. The slab was cut from the crystal at rev-vdW-DF2's lattice (a = 4.244, c = 7.987 Å), and is 10.3 Å thick, with its lowest 67% of atoms held and Mo and N outermost. In rev-vdW-DF2 it had the lowest surface energy of 12 endings with the film's own formula, of 8 low-index faces that aren't polar, each in its smallest cell. In rev-vdW-DF2's tests of this slab with Cl, CO and an adatom, a finer k-mesh than the energies' moved an energy of adsorption by up to 0.03 eV (1.3%), a wider cell (where the site was the same) by 0.01 eV (0.4%), and more held layers by 0.01 eV (0.6%), where the percentages are of those energies' mean size. In rev-vdW-DF2 3.5% of the bulk crystal's phonon modes are imaginary, down to 125i cm⁻¹, so it may distort, though this slab didn't. By that functional's static energies this ending would take up more N wherever the film is stable, so a lone fragment here binds to a face that would probably be partly covered. Vibrations are taken on a rigid slab, so by the reduced mass the stretch of a bond to one of its N, other than H's, can be a quarter or more too low. The film is taken to be this form of the crystal, though it may grow in another, or be amorphous.", "method": "Plane-wave PAW DFT in our DFT code. rev-vdW-DF2 made the structures and vibrations, from starts that learned potentials proposed, and r²SCAN+rVV10, optB88-vdW and RPBE are single points on those structures. optB88-vdW is close kin to rev-vdW-DF2, so their agreement shows little, and RPBE has no dispersion, so it binds large fragments too weakly. A star marks what is adsorbed. Each fragment is alone in its cell on a clean face, where a film that grows is crowded and rough. Energies are electronic, with no zero-point energy unless they say so. The slab is Mo72N36, with its lowest 72 atoms held, in a cell of 1.08 nm² by 27.5 Å, with a dipole correction. Its k-mesh is 2×2 shifted for structures and 3×3 shifted for energies, which are extrapolated from a Gaussian smearing of 0.2 eV. Each energy had a search for lower electronic states. rev-vdW-DF2's also tested for a magnet, and the other methods have spin only where it found one. Wavenumbers are with the slab held still, so by the reduced mass the stretch of a bond to one of its atoms is too low, by up to about half where that atom is much the lighter. Reactants and products are each at their lowest found, and apart, from runs that aren't among those timed here. Atoms count as bonded within 1.22 times the sum of their covalent radii plus 0.1 Å, and hollows of different stacking aren't told apart.", "search": "The learned potential PET-MAD began 18 scans and 40 guesses with the bonds half made, and refined the lowest, which it also tried at 24 other places. Another learned potential climbed from 32 copies of the lowest tops. DFT tried 3 of the lowest paths, and a lower one may exist. Moves between sites and conformers are taken to be faster than the step. One calculator jumped between all these structures, which is the likely cause of any warning on its trajectory's energy.", "known_errors": ["Against 15 barriers of small molecules on Ru, Rh, Ir and NiAl, derived from measurements (three are those of functionals that match molecular beams, one of them RPBE), the mean absolute error was 0.41 eV (46% of the mean size) in rev-vdW-DF2, 0.50 (55%) in r²SCAN+rVV10, 0.35 (39%) in optB88-vdW and 0.16 (18%) in RPBE. On average rev-vdW-DF2 put the 7 from the gas 0.56 eV (77%) too low, the 5 splittings on the surface 0.29 eV (31%) too low and the 3 recombinations 0.28 eV (22%) too high. In rev-vdW-DF2, 29 differences between them of over 0.2 eV (0.87 on average) were 58% off, and 86% had the right sign. So rev-vdW-DF2 missed our pass mark (0.2 eV and 25%, with differences under 50% off and 85% right in sign). RPBE met it. Trends between faces are barely tested. No measured case had a halogen, a precursor or a large ligand, or was on Mo or a silicide.", "A random 162 steps were searched again on PET-MAD alone, about three times as hard and from another seed. In rev-vdW-DF2 its top was over 0.1 eV lower (about 14% of a typical barrier) in 24, and that much higher in 11. Only 10 of the lower ones were converged saddles that lead to the products, and those were at most 0.5 eV lower.", "As a test of the program alone, VASP made r²SCAN+rVV10 single points on the same structures for 1099 steps of smaller fragments without spin. Its barriers differed from our DFT code's by a mean 0.004 eV (0.6% of their mean size), and by at most 0.03."], "outcome": "The top is a saddle that was converged on DFT's forces, with a negative curvature along its mode. DFT relaxations from its two sides gave the structures before and after it. Those could stop at 0.05 eV/Å, so either may be a shelf and no true minimum.", "top_above_the_reactants_eV": {"rev-vdW-DF2": 1.33, "r²SCAN+rVV10": 1.33, "optB88-vdW": 1.29, "RPBE": 1.48, "range": "0.19 eV, 14% of their mean size (0.04 eV without RPBE)"}, "reaction_energy_eV": {"rev-vdW-DF2": -0.23, "r²SCAN+rVV10": -0.41, "optB88-vdW": -0.26, "RPBE": -0.08, "range": "0.33 eV, 135% of their mean size (0.18 eV without RPBE)", "signs": "agree"}, "rates": {"about": "By transition-state theory, at kT/h over the highest in free energy of the top and the two sides, with no tunnelling, diffusion or count of equivalent paths. Where two fragments meet, a constant is per site, and is to be multiplied by both coverages. The adsorbate's atoms vibrate harmonically on a rigid slab, with imaginary modes and those under 50 cm⁻¹ raised to that, which understates the entropy of what is loosely bound.", "°C": [200, 300, 400], "forward": {"rev-vdW-DF2_zero_point_change_to_the_top_eV": -0.13, "rev-vdW-DF2_prefactor_over_the_top_at_300_°C_per_s": "6.1e+12", "log10_rate_constant_per_s": {"rev-vdW-DF2": [-0.1, 2.2, 3.9], "r²SCAN+rVV10": [-0.1, 2.2, 3.9], "optB88-vdW": [0.3, 2.6, 4.1], "RPBE": [-1.6, 1.0, 2.8], "range": [1.9, 1.6, 1.3], "range_without_RPBE": [0.4, 0.4, 0.2]}}, "backward": {"rev-vdW-DF2_zero_point_change_to_the_top_eV": 0.01, "rev-vdW-DF2_prefactor_over_the_top_at_300_°C_per_s": "5.6e+12", "log10_rate_constant_per_s": {"rev-vdW-DF2": [-4.0, -1.1, 1.0], "r²SCAN+rVV10": [-5.9, -2.6, -0.3], "optB88-vdW": [-3.9, -1.0, 1.0], "RPBE": [-4.0, -1.0, 1.0], "range": [2.0, 1.6, 1.3], "range_without_RPBE": [2.0, 1.6, 1.3]}}}, "in_rev-vdW-DF2": {"apart": {"CH3NC*": "C to 4 Mo; N to 2 Mo", "CH3*": "C to 2 Mo; H to 1 Mo", "CN*": "C to 4 Mo; N to 2 Mo"}, "along_the_path": {"before": {"eV_against_the_top_on_the_structures_mesh": -1.34, "parting_N2–C3_Å": 1.46, "bonded": "C to 4 Mo; N to 2 Mo"}, "top": {"eV_against_the_top_on_the_structures_mesh": 0.0, "parting_N2–C3_Å": 1.95, "bonded": "C to 3 Mo; N to 2 Mo; C to 1 Mo"}, "after": {"eV_against_the_top_on_the_structures_mesh": -1.48, "parting_N2–C3_Å": 3.09, "bonded": "C to 4 Mo; N to 2 Mo; C to 2 Mo; H to 1 Mo"}}, "at_the_top": {"bonds_to_the_slab_Å": {"C1–Mo(s)": [2.07, 2.2, 2.48], "N2–Mo(s)": [2.21, 2.23], "C3–Mo(s)": [2.33]}, "own_bonds_Å": {"C1–N2": 1.3, "C3–H4": 1.09, "C3–H5": 1.14, "C3–H6": 1.09}, "bader_charge_e": -1.18, "bader_charges_e": {"C1": -0.04, "N2": -1.09, "C3": -0.15, "H4": 0.05, "H5": -0.01, "H6": 0.05}, "work_function_eV": {"clean": 4.15, "with_it": 4.14}, "d_band_centre_of_the_bonded_atoms_when_clean_eV": -0.3, "largest_move_of_a_slab_atom_Å": 0.16, "wavenumbers_cm-1": "567i 145 203 240 279 298 346 394 505 658 808 1129 1295 1319 1379 2558 3037 3125", "structure_Å": "C1 0.00 0.00 0.93; N2 1.21 0.26 1.34; C3 2.13 -1.26 2.15; H4 2.89 -0.66 2.65; H5 2.62 -2.17 1.70; H6 1.29 -1.56 2.78; Mo(s) -1.08 -1.30 -0.27; Mo(s) -1.02 1.56 -0.25; Mo(s) 1.84 -1.25 -0.17; Mo(s) 1.90 1.58 -0.29"}}, "run_times": ["a search for a fragment's poses with the learned potential PET-MAD (114 atoms): 946 s on 16 vCPUs (Intel Xeon).", "a search for a step's saddles with the learned potential PET-MAD (114 atoms): 1,200 s on 16 vCPUs (Intel Xeon).", "rev-vdW-DF2 search for a saddle and its ends in our DFT code, with the learned potential PET-MAD choosing the steps, 2 runs (114 atoms): 2,339 to 3,148 s each on 16 vCPUs (Intel Xeon).", "rev-vdW-DF2 relaxation of a slab in our DFT code (108 atoms): 56 s on 16 vCPUs (AMD EPYC).", "rev-vdW-DF2 single point on a slab in our DFT code, with a search for lower electronic states, 3 runs (108 to 114 atoms): 31 to 1,487 s each on 16 vCPUs (AMD EPYC, Intel Xeon).", "r²SCAN+rVV10 single point on a slab in our DFT code, with a search for lower electronic states, 2 runs (108 to 114 atoms): 227 to 397 s each on 16 vCPUs (AMD EPYC, Intel Xeon).", "optB88-vdW single point on a slab in our DFT code, with a search for lower electronic states, 2 runs (108 to 114 atoms): 95 to 348 s each on 16 vCPUs (Intel Xeon).", "RPBE single point on a slab in our DFT code, with a search for lower electronic states, 2 runs (108 to 114 atoms): 73 to 122 s each on 16 vCPUs (AMD EPYC, Intel Xeon).", "searches for saddles and their ends with a learned potential, and not DFT (114 atoms): 31 s on one shared H100.", "rev-vdW-DF2 force constants of an adsorbate by finite differences in our DFT code (114 atoms): 3,020 s on 16 vCPUs (Intel Xeon)."]}